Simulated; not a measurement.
{"formula": "C8H18N12", "space_group": "P-1", "property": "effective masses", "method": {"name": "r²SCAN+rVV10 without spin–orbit coupling or phonons, as the bare bands' conductivity masses, averaged over each edge's carriers at 300 K", "program": "The DFT code and BoltzTraP2 26.3.1"}, "notes": ["A carrier's mass is the harmonic mean over directions.", "The distance to the next band is the least at one k-point, among the states within 0.1 eV of the edge.", "A density-of-states mass gives the effective density of states at 300 K, and can lie under the conductivity mass where a band isn't parabolic.", "Values are capped at 50 mₑ. A heavier mass is only rough, and the interpolation's noise can make it far too light.", "Coordinates of k are in the reciprocal axes of the conventional cell.", "The remaining notes are on the crystal's structure and ground state.", "In a crystal of molecules, the gap in r²SCAN+rVV10 was typically 35 to 45% narrower than by G₀W₀ in our tests."], "structure": {"cell": {"a": 8.683, "b": 8.87, "c": 9.462, "alpha": 67.64, "beta": 85.19, "gamma": 71.12}, "sites": [["C", "2i", 0.0472, 0.3452, 0.2289], ["C", "2i", 0.1324, 0.0515, 0.7818], ["C", "2i", 0.1455, 0.4415, 0.2689], ["C", "2i", 0.2649, 0.2355, 0.0782], ["C", "2i", 0.2708, 0.0841, 0.3539], ["C", "2i", 0.3409, 0.3641, 0.0933], ["C", "2i", 0.3801, 0.1877, 0.3616], ["C", "2i", 0.4047, 0.3874, 0.6975], ["H", "2i", 0.0232, 0.5804, 0.8795], ["H", "2i", 0.0353, 0.7606, 0.3823], ["H", "2i", 0.0349, 0.6962, 0.6822], ["H", "2i", 0.0883, 0.1171, 0.1955], ["H", "2i", 0.1079, 0.5771, 0.1943], ["H", "2i", 0.1373, 0.2847, 0.6366], ["H", "2i", 0.1312, 0.431, 0.3873], ["H", "2i", 0.1869, 0.2871, 0.9752], ["H", "2i", 0.1919, 0.0643, 0.4506], ["H", "2i", 0.2825, 0.4951, 0.0135], ["H", "2i", 0.3398, 0.9605, 0.3472], ["H", "2i", 0.3566, 0.117, 0.0804], ["H", "2i", 0.3801, 0.1925, 0.4752], ["H", "2i", 0.4138, 0.1426, 0.8214], ["H", "2i", 0.43, 0.7932, 0.1319], ["H", "2i", 0.4707, 0.3265, 0.072], ["H", "2i", 0.4464, 0.4562, 0.289], ["H", "2i", 0.5056, 0.1313, 0.3355], ["N", "2i", 0.0528, 0.9362, 0.8419], ["N", "2i", 0.0849, 0.1927, 0.6504], ["N", "2i", 0.1443, 0.8136, 0.9658], ["N", "2i", 0.1636, 0.1879, 0.2126], ["N", "2i", 0.2429, 0.6086, 0.5272], ["N", "2i", 0.27, 0.0035, 0.8644], ["N", "2i", 0.2701, 0.4391, 0.6096], ["N", "2i", 0.2718, 0.8538, 0.979], ["N", "2i", 0.3202, 0.3659, 0.249], ["N", "2i", 0.3502, 0.6622, 0.5609], ["N", "2i", 0.4539, 0.5252, 0.6687], ["N", "2i", 0.4796, 0.2269, 0.7932]], "relaxed_in": "r²SCAN+rVV10", "starting_structure": "a measured one from the Crystallography Open Database"}, "values": {"electron_mass_mₑ": "over 50", "electron_masses_by_direction_mₑ": {"at 3° from [10−1]": "over 50", "at 3° from [101]": "over 50", "at 2° from the normal to the ac plane": "over 50"}, "electron_density_of_states_mass_mₑ": 21, "effective_density_of_conduction_states_at_300_K_per_cm3": 2.5e+21, "conduction_bottom_at": "zone-boundary point k = (0, 0.5, 0)", "distance_to_the_next_conduction_band_eV": 0.25, "hole_mass_mₑ": "over 50", "hole_masses_by_direction_mₑ": {"at 7° from the normal to the bc plane": 42, "at 6° from b": "over 50", "normal to the ab plane": "over 50"}, "hole_density_of_states_mass_mₑ": 16, "effective_density_of_valence_states_at_300_K_per_cm3": 1.6e+21, "valence_top_at": "zone-boundary point k = (0, 0.5, 0.5)", "distance_to_the_next_valence_band_eV": 0.08}, "ground_state": {"method": "r²SCAN+rVV10", "program": "dft", "energy_above_hull_meV_per_atom": 212, "magnetic_order": "none"}, "notes_on_the_results": {"notes": ["Electrons, whose edge lies at the zone-boundary point k = (0, 0.5, 0): 200 mₑ at 3° from [10−1], 520 at 3° from [101] and 1800 at 2° from the normal to the ac plane, with a harmonic mean of 400. Their density-of-states mass, with all bands and valleys, is 21.5 mₑ. At the edge's own wavevector, the next band lies 0.29 eV higher. Among the states within 0.1 eV of the edge, that vertical distance falls to about 0.25 eV.", "The valence band comes within 0.02 eV of its top at the zone-boundary point k = (0, 0.5, 0) too.", "Holes, whose edge lies at the zone-boundary point k = (0, 0.5, 0.5): 41.7 mₑ at 7° from the normal to the bc plane, 140 at 6° from b and 1200 normal to the ab plane, with a harmonic mean of 93. Their band comes within 0.02 eV of that edge at the zone-boundary point k = (0, 0.5, 0), where the gap counts as direct. Their density-of-states mass, with all bands and valleys, is 16.0 mₑ. At the edge's own wavevector, the next band lies 0.13 eV lower. Among the states within 0.1 eV of the edge, that vertical distance falls to about 0.08 eV.", "The remaining notes are on the crystal's structure and ground state.", "Its volume ends 5% smaller than in the measured structure from which it began. The calculation leaves out thermal and zero-point expansion."], "on_the_method": {"known_error": "We have no test on crystals of molecules or on bands as narrow as its electrons' and holes', whose masses depend strongly on the functional, and whose real carriers often hop as small polarons."}}, "run_times": {"this_property": ["r²SCAN+rVV10 single point with band energies, 5 runs (76 atoms, 18 k-points): from 7 s (bands at 1 k-point) to 80 s (bands at 320 k-points) on 16 vCPUs, summing to 3.0 min.", "BoltzTraP2, band interpolation and Boltzmann transport (76 atoms, 4 bands, 51 irreducible k-points): 3 s on 4 vCPUs (AMD EPYC).", "Together these used 48 vCPU-minutes."]}}